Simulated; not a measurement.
{"formula": "HfFeRhIn", "space_group": "F-43m", "property": "band gap", "method": {"name": "HSE06, without phonons or spin–orbit coupling", "program": "dft", "known_error": "In our tests HSE06 closed several narrow gaps, of up to 0.3 eV, and an optical one of 0.75 eV. A zero can also be false where the real crystal has a lower symmetry."}, "notes": ["The remaining notes are on the crystal's structure and ground state.", "r²SCAN puts the magnetic metals Cr, Fe and Co too low in energy beside many of their compounds, so one that has been made can seem unstable, most of all where that element is among its competing phases.", "A non-collinear magnetic order, of which none was calculated, may be lower.", "r²SCAN can give a metal moments that are too large, or that the real one lacks, and can choose the wrong order."], "caution": "The crystal's structure or ground state is in some doubt; see the notes after the results.", "structure": {"cell": {"a": 6.399}, "sites": [["Hf", "4a", 0, 0, 0], ["Fe", "4c", 0.25, 0.25, 0.25], ["Rh", "4d", 0.75, 0.75, 0.75], ["In", "4b", 0.5, 0.5, 0.5]], "relaxed_in": "r²SCAN", "starting_structure": "a calculated one from the Open Quantum Materials Database"}, "values": {"band_gap_eV": 0.0}, "ground_state": {"method": "r²SCAN", "program": "dft", "energy_above_hull_meV_per_atom": 122, "band_gap_eV": 0.0, "band_gap_with_spin_orbit_eV": 0.0, "magnetic_order": "antiferromagnetic"}, "notes_on_the_results": {"notes": ["The remaining notes are on the crystal's structure and ground state.", "In its magnetic order, a distortion strains the crystal by up to 1.2%, which is averaged out in the structure that is given."]}, "run_times": {"this_property": ["HSE06 single point with band energies (8 atoms, 108 k-points, bands at 6 k-points, spin-polarised): 9.5 min on 16 vCPUs (AMD EPYC).", "HSE06 single point (8 atoms, 108 k-points, spin-polarised): 92 s on 16 vCPUs (AMD EPYC).", "Together these used 2.9 vCPU-hours."]}}